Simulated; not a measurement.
{"step": "CO2* → CO* + O*", "covered_by": "O*, 12 in the cell, or 8.9 a nm²", "face": "Ru(10-15)", "about": "Part of a network of reactions for the thermal atomic layer deposition of Ru on itself. The slab was cut from the crystal at rev-vdW-DF2's lattice (a = 2.711, c = 4.276 Å), and is 7.2 Å thick, with its lowest 50% of atoms held. It has narrow (0001) terraces, between steps of both close-packed sorts. In rev-vdW-DF2's tests of this slab with Cl, CO and an adatom, a finer k-mesh than the energies' moved an energy of adsorption by up to 0.01 eV (0.6%), a wider cell (where the site was the same) by 0.01 eV (0.6%), and more held layers by 0.13 eV (7.0%), where the percentages are of those energies' mean size.", "method": "Plane-wave PAW DFT in our DFT code. rev-vdW-DF2 made the structures and vibrations, from starts that learned potentials proposed, and r²SCAN+rVV10, optB88-vdW and RPBE are single points on those structures. optB88-vdW is close kin to rev-vdW-DF2, so their agreement shows little. RPBE has no dispersion, so it binds large fragments too weakly, to the slab and to each other. A star marks what is adsorbed. Energies are electronic, with no zero-point energy unless they say so. PET-MAD ran with D3 dispersion. The slab is Ru80, with its lowest 40 atoms held, in a cell of 1.35 nm² by 22.5 Å, with a dipole correction. Its k-mesh is 2×2 shifted for structures and 3×3 for energies, which are extrapolated from a Gaussian smearing of 0.2 eV. Each energy had a search for lower electronic states. rev-vdW-DF2's also tested for a magnet, and the other methods have spin only where it found one. In a bond or a structure the slab's atoms are marked (s) and the layer's (l), and z is from the slab's highest atom under the layer alone. Atoms count as bonded within 1.22 times the sum of their covalent radii plus 0.1 Å, and hollows of different stacking aren't told apart. Wavenumbers are with the slab held still, so by the reduced mass the stretch of a bond to one of its atoms is too low, by up to about half where that atom is much the lighter. The layer is held still too, so the stretch of a heavy atom's bond to one of its light atoms can be several times too low. The layer's copies are spectators, and whatever the equation names is added to them. Every structure has that same count, which stay whole on the slab but are arranged anew, and its energy is taken against the layer alone, as its own search arranged it, which needn't be the lowest way. What is added can squeeze the spectators into the rest of a small cell, which can cost more than on a wide face at this coverage. Only a metal atom that is added, bare or in a complex, may bond to spectators, and not if one of its ligands is their like. Any other bond to one counts as another species, and so as another step. Whether such a layer would form, or last at a process's temperature, isn't tested here. Each reactant and product is at its lowest found, in a cell of its own with the whole layer.", "the_layer_alone_in_rev-vdW-DF2": {"copies_by_their_bonds": {"O to 3 Ru": 8, "O to 2 Ru": 4}}, "search": "The learned potential PET-MAD began 18 scans and 40 guesses with the bonds half made, tried tops in 80 further arrangements of the spectators, and refined the lowest. DFT tried 3 of its lowest paths, and a lower one may exist. Moves between sites, of the spectators too, are taken to be faster than the step.", "known_errors": ["Against 15 barriers of small molecules on Ru, Rh, Ir and NiAl, derived from measurements (three are those of functionals that match molecular beams, one of them RPBE), the mean absolute error was 0.41 eV (46% of the mean size) in rev-vdW-DF2, 0.50 (55%) in r²SCAN+rVV10, 0.35 (39%) in optB88-vdW and 0.16 (18%) in RPBE. On average rev-vdW-DF2 put the 7 from the gas 0.56 eV (77%) too low, the 5 splittings on the surface 0.29 eV (31%) too low and the 3 recombinations 0.28 eV (22%) too high. In rev-vdW-DF2, 29 differences between them of over 0.2 eV (0.87 on average) were 58% off, and 86% had the right sign. So rev-vdW-DF2 missed our pass mark (0.2 eV and 25%, with differences under 50% off and 85% right in sign). RPBE met it. Trends between faces are barely tested. No measured case had a halogen, a precursor or a large ligand, or was on Mo or a silicide.", "That check is of clean faces. Among spectators only two values were checked, water's binding among O on Ru and CO's barrier to burning among O on Rh (with 0.44 of a layer, against the measured 0.5), and the mean absolute error was 0.18 eV (20% of the mean size) in rev-vdW-DF2, 0.33 (37%) in r²SCAN+rVV10, 0.18 (21%) in optB88-vdW and 0.27 (30%) in RPBE. These are too few for a pass.", "A lower arrangement may exist. A fragment that is no step's reactant has seldom had such a start.", "Of 161 random states and tops on covered faces, a search twice as long from another seed found one lower by over 0.1 eV for 29 (18%), by 1.12 eV at most, and only a higher one for 25. It found one for 1 of the 2 that had none.", "In 14 random cases with no spin in the narrower cells, VASP's r²SCAN+rVV10 gave the saddles' heights over their two ends within 0.008 eV of this program's on average (1.0% of their mean size), and 0.04 eV at worst."], "outcome": "The top is a saddle that was converged on DFT's forces, with a negative curvature along its mode. DFT relaxations from its two sides gave the structures before and after it. Those could stop at 0.05 eV/Å, so either may be a shelf and no true minimum.", "top_above_the_reactants_eV": {"covered": {"rev-vdW-DF2": 0.98, "r²SCAN+rVV10": 1.07, "optB88-vdW": 1.04, "RPBE": 1.37, "range": "0.39 eV, 35% of their mean size (0.09 eV without RPBE)"}, "clean": {"rev-vdW-DF2": 0.54, "r²SCAN+rVV10": 0.62, "optB88-vdW": 0.55, "RPBE": 0.56}}, "top_above_the_free_molecule_eV": {"covered": {"rev-vdW-DF2": 0.64, "r²SCAN+rVV10": 0.57, "optB88-vdW": 0.62, "RPBE": 1.54, "range": "0.97 eV, 115% of their mean size (0.07 eV without RPBE)", "signs": "agree"}, "clean": {"rev-vdW-DF2": -0.65, "r²SCAN+rVV10": -0.86, "optB88-vdW": -0.59, "RPBE": 0.37}}, "top_above_the_products_eV": {"covered": {"rev-vdW-DF2": 0.84, "r²SCAN+rVV10": 0.98, "optB88-vdW": 0.88, "RPBE": 0.83, "range": "0.15 eV, 17% of their mean size (0.14 eV without RPBE)"}, "clean": {"rev-vdW-DF2": 1.53, "r²SCAN+rVV10": 1.62, "optB88-vdW": 1.52, "RPBE": 1.55}}, "reaction_energy_eV": {"covered": {"rev-vdW-DF2": 0.15, "r²SCAN+rVV10": 0.09, "optB88-vdW": 0.16, "RPBE": 0.54, "range": "0.45 eV, 191% of their mean size (0.07 eV without RPBE)", "signs": "agree"}, "clean": {"rev-vdW-DF2": -0.99, "r²SCAN+rVV10": -1.0, "optB88-vdW": -0.97, "RPBE": -0.99}}, "rise_of_the_top_from_the_clean_face_eV": {"rev-vdW-DF2": 1.3, "r²SCAN+rVV10": 1.43, "optB88-vdW": 1.21, "RPBE": 1.17, "range": "0.26 eV, 20% of their mean size (0.22 eV without RPBE)", "signs": "agree"}, "rates": {"about": "By transition-state theory, at kT/h over the highest in free energy of the top and the two sides, with no tunnelling, diffusion or count of equivalent paths. Where two fragments meet, a constant is per site, and is to be multiplied by both coverages. The adsorbate's atoms vibrate harmonically on a rigid slab, with imaginary modes and those under 50 cm⁻¹ raised to that, which understates the entropy of what is loosely bound. They leave out the layer's own vibrations and the entropy of its arrangements.", "°C": [200, 300, 400], "forward": {"rev-vdW-DF2_zero_point_change_to_the_top_eV": -0.07, "rev-vdW-DF2_prefactor_over_the_top_at_300_°C_per_s": "3.0e+11", "log10_rate_constant_per_s": {"rev-vdW-DF2": [1.8, 3.5, 4.7], "r²SCAN+rVV10": [0.8, 2.7, 4.0], "optB88-vdW": [1.1, 3.0, 4.2], "RPBE": [-2.3, 0.1, 1.8], "range": [4.1, 3.4, 2.9], "range_without_RPBE": [1.0, 0.8, 0.7]}}, "backward": {"rev-vdW-DF2_zero_point_change_to_the_top_eV": -0.03, "rev-vdW-DF2_prefactor_over_the_top_at_300_°C_per_s": "5.0e+12", "log10_rate_constant_per_s": {"rev-vdW-DF2": [4.1, 5.6, 6.7], "r²SCAN+rVV10": [2.5, 4.3, 5.6], "optB88-vdW": [3.6, 5.2, 6.3], "RPBE": [4.1, 5.7, 6.7], "range": [1.6, 1.4, 1.1], "range_without_RPBE": [1.6, 1.3, 1.1]}}, "from_the_gas": {"about": "Of an ideal gas that is trapped at every collision, and then either leaves or takes this step, on 15 sites a nm². It assumes a free way to where the path begins, which may be a ready hole in the layer, so the real chance may be orders of magnitude lower.", "collisions_per_site_and_s_at_10_Pa": [12000.0, 11000.0, 10000.0], "log10_chance_per_collision_if_the_way_in_is_free": {"rev-vdW-DF2": [-9.6, -8.4, -7.5], "r²SCAN+rVV10": [-8.8, -7.7, -6.9], "optB88-vdW": [-9.4, -8.2, -7.3], "RPBE": [-19.1, -16.2, -14.2], "range": [10.3, 8.5, 7.3], "range_without_RPBE": [0.8, 0.7, 0.6]}}}, "in_rev-vdW-DF2": {"apart": {"CO2*": "no bond to the slab", "CO*": "C to 1 Ru", "O*": "O to 2 Ru"}, "along_the_path": {"before": {"eV_against_the_top_on_the_structures_mesh": -0.03, "parting_C2–O3_Å": 1.42, "bonded": "C to 1 Ru; O to 3 Ru"}, "top": {"eV_against_the_top_on_the_structures_mesh": 0.0, "parting_C2–O3_Å": 1.6, "bonded": "C to 1 Ru; O to 3 Ru"}, "after": {"eV_against_the_top_on_the_structures_mesh": -0.51, "parting_C2–O3_Å": 2.49, "bonded": "C to 1 Ru; O to 3 Ru"}}, "at_the_top": {"bonds_to_the_slab_Å": {"C2–Ru(s)": [2.07], "O3–Ru(s)": [2.06, 2.24, 2.25]}, "own_bonds_Å": {"O1–C2": 1.18, "C2–O3": 1.6}, "bader_charge_e": -0.8, "bader_charges_e": {"O1": -1.07, "C2": 1.13, "O3": -0.86}, "work_function_eV": {"the_layer_alone": 6.38, "with_it": 6.7}, "wavenumbers_cm-1": "323i 41 200 222 284 376 479 636 1832", "to_the_nearest_spectators_Å": ["C2–O(l) 3.09", "C2–O(l) 3.10", "O3–O(l) 3.96"], "structure_Å": "O1 0.00 0.00 2.33; C2 0.13 0.01 1.16; O3 -1.21 -0.14 0.31; Ru(s) 1.71 0.17 -0.15; Ru(s) -0.45 -0.06 -1.61; Ru(s) -2.71 1.01 -0.89; Ru(s) -2.43 -1.60 -0.90; O(l) 2.74 1.62 0.76; O(l) 3.02 -1.02 0.76; O(l) -4.63 -1.87 1.34"}}, "notes": ["CO2* is bound differently on the clean face (O to 1 Ru; C to 1 Ru; O to 2 Ru), so the two faces' values are of unlike states.", "In RPBE the reactant lies above the free molecule at this structure, so barriers and rates from that state mean little there."], "run_times": ["a search for a fragment's layers with the learned potential PET-MAD (112 atoms): 3,385 s on 16 vCPUs (AMD EPYC).", "anneals by molecular dynamics, and relaxations with a learned potential, and not DFT (92 atoms): 122 s on one shared H100.", "relaxations with a learned potential, and not DFT (92 atoms): 2 s on one shared H100.", "rev-vdW-DF2 relaxation of a slab in our DFT code, 5 runs (92 atoms): 61 to 189 s each on 16 vCPUs (AMD EPYC).", "rev-vdW-DF2 single point on a slab in our DFT code, with a search for lower electronic states, 3 runs (92 to 95 atoms): 49 to 625 s each on 16 vCPUs (AMD EPYC, Intel Xeon).", "a search for a fragment's poses with the learned potential PET-MAD (83 atoms): 687 s on 16 vCPUs (Intel Xeon).", "a search for a step's saddles with the learned potential PET-MAD, 2 runs (83 to 95 atoms): 648 to 1,074 s each on 16 vCPUs (AMD EPYC, Intel Xeon).", "a search for a fragment's poses among spectators with the learned potential PET-MAD (95 atoms): 292 s on 16 vCPUs (Intel Xeon).", "rev-vdW-DF2 search for a saddle and its ends in our DFT code, with the learned potential PET-MAD choosing the steps (95 atoms): 1,564 s on 16 vCPUs (Intel Xeon).", "r²SCAN+rVV10 single point on a slab in our DFT code, with a search for lower electronic states, 2 runs (92 to 95 atoms): 208 to 301 s each on 16 vCPUs (AMD EPYC).", "optB88-vdW single point on a slab in our DFT code, with a search for lower electronic states, 2 runs (92 to 95 atoms): 114 to 189 s each on 16 vCPUs (AMD EPYC).", "RPBE single point on a slab in our DFT code, with a search for lower electronic states, 2 runs (92 to 95 atoms): 83 to 119 s each on 16 vCPUs (AMD EPYC, Intel Xeon).", "rev-vdW-DF2 force constants of an adsorbate by finite differences in our DFT code (95 atoms): 833 s on 16 vCPUs (Intel Xeon)."]}